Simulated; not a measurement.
{"formula": "LiAgGeF6", "space_group": "P-31c", "property": "effective masses", "method": {"name": "r²SCAN without spin–orbit coupling or phonons, as the bare bands' conductivity masses, averaged over each edge's carriers at 300 K", "program": "The DFT code and BoltzTraP2 26.3.1", "known_error": "We have no test on bands as narrow as its holes', whose masses depend strongly on the functional, and whose real carriers often hop as small polarons, while in our tests the electrons' masses of 12 semiconductors were 8% off HSE06's."}, "notes": ["A carrier's mass is the harmonic mean over directions.", "The distance to the next band is the least at one k-point, among the states within 0.1 eV of the edge.", "Spin–orbit coupling splits a degenerate valence top, and can make the holes' density-of-states mass lighter.", "The remaining notes are on the crystal's structure and ground state.", "r²SCAN puts Cu's and Ag's filled d levels too high, so such a compound's gap is typically 1 to 2 eV too narrow, and can close."], "structure": {"cell": {"a": 5.09, "c": 10.406}, "sites": [["Li", "2c", "1/3", "2/3", 0.25], ["Ag", "2b", 0, 0, 0], ["Ge", "2d", "2/3", "1/3", 0.25], ["F", "12i", 0.0308, 0.3858, 0.6516]], "relaxed_in": "r²SCAN", "starting_structure": "a calculated one from the Alexandria database"}, "values": {"electron_mass_mₑ": 0.59, "electron_masses_by_direction_mₑ": {"in the ab plane": 0.61, "along c": 0.55}, "electron_density_of_states_mass_mₑ": 0.59, "effective_density_of_conduction_states_at_300_K_per_cm3": 1.1e+19, "conduction_bottom_at": "Γ", "distance_to_the_next_conduction_band_eV": 1.31, "hole_mass_mₑ": 5.5, "hole_masses_by_direction_mₑ": {"in the ab plane": 7.1, "along c": 3.8}, "hole_density_of_states_mass_mₑ": 19, "effective_density_of_valence_states_at_300_K_per_cm3": 2.1e+21, "valence_top_at": "Γ", "distance_to_the_next_valence_band_eV": 0.0}, "ground_state": {"method": "r²SCAN", "program": "dft", "energy_above_hull_meV_per_atom": 7, "magnetic_order": "none"}, "notes_on_the_results": {"notes": ["Two bands meet at the valence top, to within 5 meV."]}, "run_times": {"this_property": ["r²SCAN single point with band energies (18 atoms, 48 k-points, bands at 35 k-points): 12 s on 4 vCPUs (Intel Xeon).", "r²SCAN single point with band energies, 4 runs (18 atoms, 48 k-points): from 12 s (bands at 202 k-points) to 18 s (bands at 320 k-points) on 16 vCPUs (AMD EPYC), summing to 56 s.", "BoltzTraP2, band interpolation and Boltzmann transport (18 atoms, 5 bands, 462 irreducible k-points): 6 s on 4 vCPUs (Intel Xeon).", "Together these used 16 vCPU-minutes."]}}